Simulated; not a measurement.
{"formula": "Ag2FeGeS4", "space_group": "I-42m", "property": "magnetic ordering temperature, exchange couplings and magnons", "method": {"name": "r²SCAN fit to collinear orders' energies, with a classical Monte Carlo", "program": "The DFT code and UppASD 6.0.2", "known_error": "On insulators in our tests, it came within a quarter of the measured ordering temperature for 8 of 17, and was mostly too high."}, "notes": ["These values belong to the calculated collinear order, which may well not be the real one, and another order would have others.", "The couplings are from the energies of collinear orders, with the relaxed crystal held. 12 runs were made, in cells of up to 32 atoms. The k-meshes have 32 to 64 points.", "The Curie–Weiss temperature is much rougher than an ordering temperature, and can have the wrong sign where couplings compete.", "A coupling's neighbours are the number of such pairs that an atom of its first site has, on average.", "With the same couplings, quantum spins S would have mean-field and Curie–Weiss temperatures (S + 1)/S times as large as these classical ones.", "For Cr, Mn, Fe and Ni, r²SCAN's couplings are about 1.2 to 2.2 times too strong (judging by Alaei et al., arXiv:2504.15764). Classical spins order too low, which partly hides that in the temperature.", "The remaining notes are on the crystal's structure and ground state.", "r²SCAN can choose the wrong magnetic order, or give one to a crystal that really has none."], "caution": "Some of these results are doubtful; see the notes after them.", "structure": {"cell": {"a": 5.372, "c": 11.851}, "sites": [["Ag", "4d", 0, 0.5, 0.25], ["Fe", "2a", 0, 0, 0], ["Ge", "2b", 0, 0, 0.5], ["S", "8i", 0.2436, 0.2436, 0.3919]], "relaxed_in": "r²SCAN", "starting_structure": "a calculated one from the Open Quantum Materials Database"}, "values": {"neel_temperature_K": 13, "mean_field_temperature_K": 30, "curie_weiss_temperature_K": -55, "model_keeps_the_order": null, "magnon_bandwidth_meV": null, "mean_spins_with_what_they_induce_μB": {"Fe": 4.0}, "chief_couplings": [{"pair": "Fe–Fe", "distance_Å": 5.37, "neighbours": 4, "spins": "half opposed", "J_meV": -1.34}, {"pair": "Fe–Fe", "distance_Å": 7.04, "neighbours": 8, "spins": "half opposed", "J_meV": -0.15}, {"pair": "Fe–Fe", "distance_Å": 7.6, "neighbours": 4, "spins": "opposed", "J_meV": -1.93}]}, "ground_state": {"method": "r²SCAN", "program": "dft", "energy_above_hull_meV_per_atom": 14, "magnetic_order": "antiferromagnetic"}, "notes_on_the_results": {"notes": ["They are fitted to E = −Σ J e·e over pairs of unit vectors, so a positive J favours parallel spins. There are 3 couplings, out to 7.6 Å, which take in those of longer bonds. The fit misses the energies by 0.18 meV per spin, where those energies span 11 meV per spin. So large a misfit could hide weak couplings that matter, so the results are rough.", "All of one atom's couplings add up to: Fe +7.74 meV. In such a sum each counts as positive where it favours this order. In the model, parallel spins lie 11 meV per spin above this order, with the structure held.", "Cooled in UppASD, the model ends in a spiral or canted state, 0.01 meV per spin below this order. That gain is 0.2% of the cooled state's energy. In that state the Fe–Fe pairs at 7.04 Å that are parallel in this order have a mean cosine of 0.00, and the Fe–Fe pairs at 7.04 Å that are opposed in this order have a mean cosine of −0.06. The gain is under twice what the fit misses its own energies by, so it doesn't show which state is really lower.", "In a classical Monte Carlo (UppASD) the cooled state orders at 13 K, against 30 K in mean field. That state isn't the collinear order that was calculated, but is nearly level with it and has no net moment either, so its temperatures are taken for the crystal's. In one direction its order has next to no stiffness, since its layers or chains are hardly coupled or since couplings cancel, and a lone layer or chain of such spins never quite orders. So the Monte Carlo's figure is only an estimate: the temperature at which the order spreads across the finite sample that was simulated, or across one of its layers. Whether and where the real crystal orders would depend on its anisotropy and on quantum fluctuations, which are left out.", "The remaining notes are on the crystal's structure and ground state.", "Without a U, the gap in r²SCAN of a compound with moments on an open d shell can be several times too narrow."]}, "run_times": {"this_property": ["r²SCAN single point, 8 runs (spin-polarised): from 8 s (16 atoms, 64 k-points) to 88 s (32 atoms, 36 k-points) on 16 vCPUs, summing to 5.6 min.", "r²SCAN single point, 4 runs (16 atoms, spin-polarised): from 30 s (64 k-points) to 45 s (60 k-points) on 4 vCPUs (Intel Xeon), summing to 2.5 min.", "UppASD, classical Heisenberg Monte Carlo temperature scan with the model's ground state and spin waves (2 spins and 16 couplings per cell, supercells of some thousands of spins): 92 s on 16 vCPUs (AMD EPYC).", "Together these used 2.1 vCPU-hours."]}}